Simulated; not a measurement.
{"formula": "EuAuSb", "space_group": "P6_3/mmc", "property": "the elastic constants, and the bulk, shear and Young's moduli, in a hybrid", "method": {"name": "small strains in a hybrid, starting from the crystal as relaxed in r²SCANh", "program": "dft", "run_in": "r²SCANh", "by_quantity": ["bulk modulus: r²SCANh, Hill's mean"], "in_general": "The crystal is strained slightly along each independent direction, in the hybrid that relaxed it and its own magnetic order. Each cell's atoms are relaxed on a coarse k-mesh, and r²SCAN's change of stress on a fine one corrects for that, except in a magnetic or correlated insulator, or where a strain nearly closes r²SCAN's gap. The moduli are Hill's means at 0 K. The DFT code relaxes the crystal and each strained cell's atoms, and gives the stresses. Our own scripts combine them and fit the constants.", "caveats": ["Those differ slightly, which adds to the error of any difference between the runs, and can by itself fail a check."]}, "caution": "Some of these results are doubtful; see the notes after them.", "values": {"bulk_modulus_in_GPa": 57, "shear_modulus_in_GPa": 33, "Young's_modulus_in_GPa": 82}, "structure": {"cell": {"a": 4.696, "c": 8.539}, "sites": [["Eu", "2a", 0, 0, 0], ["Au", "2c", "1/3", "2/3", 0.25], ["Sb", "2d", "1/3", "2/3", 0.75]], "relaxed_in": "r²SCANh", "starting_structure": "a measured one from the Crystallography Open Database"}, "notes_on_the_results": {"notes": ["The DFT code strained the relaxed crystal in r²SCANh. Its largest moment is 6.95 μB. Its stresses are corrected for a coarse k-mesh by runs of r²SCAN. r²SCAN has next to no gap there, so a second coarse mesh checks that correction. With unscreened exchange a metal's shear constants may be further off.", "Elastic constants in GPa (atoms relaxed under strains of about 2%, x along a and y in the plane of a and b): C₁₁ = 140, C₁₂ = 62.4, C₁₃ = 24.3, C₃₃ = 64.2, C₄₄ = 26.8.", "A polycrystal, by Hill's mean: bulk modulus 56.7 GPa, shear modulus 32.8 GPa, Young's modulus 82.5 GPa, Poisson's ratio 0.26.", "With 144 k-points on the coarse mesh in place of 81, the bulk and shear moduli are 56.8 and 33.0 GPa, and single strains' stiffnesses move by up to 2%.", "Held at r²SCANh's lattice and not its own, and with its atoms relaxed, r²SCAN gives a bulk modulus of 54.8 GPa and a shear modulus of 28.2 GPa."], "on_the_method": {"caveats": ["The DFT code strained the relaxed crystal in r²SCANh. Its largest moment is 6.95 μB. Its stresses are corrected for a coarse k-mesh by runs of r²SCAN.", "r²SCAN has next to no gap there, so a second coarse mesh checks that correction. With unscreened exchange a metal's shear constants may be further off.", "With 144 k-points on the coarse mesh in place of 81, the bulk and shear moduli are 56.8 and 33.0 GPa, and single strains' stiffnesses move by up to 2%."]}}, "run_times": {"this_calculation": ["r²SCAN relaxation in a fixed cell for the elastic constants, 5 runs (6 atoms, 1,800 k-points, spin-polarised): from 57 s (1 step) to 6.0 min (7 steps) on 16 vCPUs, summing to 14 min.", "r²SCANh relaxation in a fixed cell for the elastic constants, 5 runs (6 atoms, 81 k-points, spin-polarised): from 70 s (1 step) to 7.0 min (3 steps) on 16 vCPUs, summing to 17 min.", "r²SCAN single point for the elastic constants, 9 runs (6 atoms, spin-polarised): from 10 s (81 k-points) to 26 s (144 k-points) on 4 vCPUs (AMD EPYC), summing to 2.4 min.", "r²SCAN single point for the elastic constants, 5 runs (6 atoms, 1,800 k-points, spin-polarised): 18 to 76 s each on 16 vCPUs (AMD EPYC), summing to 3.5 min.", "r²SCANh single point for the elastic constants, 4 runs (6 atoms, 144 k-points, spin-polarised): 58 s to 4.7 min each on 16 vCPUs, summing to 11 min.", "Together these used 12 vCPU-hours."]}}